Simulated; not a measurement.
{"formula": "CaY2O4", "space_group": "Cmcm", "property": "point defect", "of": {"defect": "F on O's site", "site": ["O", "4c", 0, 0.4673, 0.25]}, "method": {"name": "HSE06 supercell at one k-point, with the atoms held where r²SCAN left them after a search in PBEsol, and corrected for its size", "program": "VASP 6.6.1, with our DFT code for the band gap and the permittivities, and pydefect 0.10.1 for the correction"}, "notes": ["Charges from +1 to −1 were calculated, in a supercell of 70 atoms whose images lie 9.9 Å apart. There, at one mean-value k-point, away from Γ, VASP relaxed twelve defect structures with PBEsol, and then, with r²SCAN, the best at each charge that the defect held. A relaxation stops, often at its first step in the second functional, once it is predicted to gain under 4 meV more in the first or 8 meV in the second, and that gain is counted. One that runs out of steps may have up to 50 meV left. The size correction (after Kumagai and Oba) uses a static permittivity of 17 to 45 by axis. Of three sites it is on the one that is lowest at a charge of +1, by 0.22 and 0.57 eV in PBEsol. Its other charges were started only there, and on another site its levels may differ.", "Only the nearest neighbours are listed, so longer bonds may be left out.", "The remaining notes are on the crystal's structure and ground state.", "The gap in r²SCAN is typically 20 to 30% too narrow, by our tests."], "caution": "Some of these results are doubtful; see the notes after them.", "values": {"host_band_gap_eV": 4.72, "stable_charges": [1, 0], "further_charges_may_be_stable": true, "transition_levels": [{"charges": "+1/0", "above_valence_band_eV": 4.7, "below_conduction_band_eV": 0.02, "kind": "shallow donor"}]}, "structure": {"cell": {"a": 3.299, "b": 10.991, "c": 10.884}, "sites": [["Ca", "4c", 0, 0.1122, 0.25], ["Y", "8f", 0, 0.3677, 0.0745], ["O", "4a", 0, 0, 0], ["O", "4c", 0, 0.4673, 0.25], ["O", "8f", 0, 0.2673, 0.6133]], "relaxed_in": "r²SCAN", "starting_structure": "a calculated one from the Materials Project"}, "ground_state": {"method": "r²SCAN", "program": "our DFT code", "energy_above_hull_meV_per_atom": 74, "magnetic_order": "none"}, "notes_on_the_results": {"notes": ["VASP then ran HSE06 on two of the defect's structures and on the perfect cell, with the atoms held. Those are the states that were stable in r²SCAN or might become so, and the hybrid hasn't tested any other charge. The valence-band top is the perfect cell's highest level, moved by r²SCAN's step from its k-point to the true top, and the gap of 4.7 eV is HSE06's by our DFT code.", "As the Fermi level rises through the gap, the defect's charge goes from +1 to 0. (+1/0) is shallow: no deeper state of its electron was found, and a hydrogen-like model with a calculated band mass of 0.81 free-electron masses binds it by roughly 0.019 eV. No negative state was found to be stable in the gap.", "Counting from the valence-band top, the study from r²SCAN's energies, in the same gap, has (+1/0) shallow, about 0.019 eV from the conduction-band bottom by a hydrogen-like model.", "At a charge of +1, it has 2 Y at 2.35 Å and 2 Ca at 2.41 Å, where O had 2 Y at 2.20 Å and 2 Ca at 2.29 Å.", "In HSE06 some of the charge is in a band at a charge of 0, so that state is left out.", "At a charge of −1 the extra electrons spread widely from each of the search's usual starting structures that settled in PBEsol, whose conduction band lies too low. So four distorted starting structures were relaxed again at a k-point where that band lies 0.67 eV higher. None gave a settled structure with those electrons localised in the gap. A DX centre isn't ruled out.", "These further numbers aren't settled. A state at a charge of 0 isn't counted, since some of the charge is in a band. If it is counted, then by HSE06's own states, at +1 and 0, (+1/0) lies 0.11 eV inside the conduction band. The energy of so spread an electron depends on the cell. At its one k-point, the perfect crystal's lowest empty level lies 0.35 eV above the conduction-band bottom, and the electron gains up to 0.13 eV by exchange with itself.", "A shallow level's depth isn't the hybrid's own, since the model takes its mass and permittivity from the study in r²SCAN. HSE06 often makes so wide a gap too narrow, by a few tenths of an eV or, in the widest, by over 2 eV, so levels may lie further from one edge or both than is given, and one just inside the true gap may be missed.", "The remaining notes are on the crystal's structure and ground state.", "Another structure of this formula, one from the Materials Project in space group Fd-3m, lies 17 meV per atom below the crystal."], "on_the_method": {"known_error": "Twenty donors' levels were 0.13 eV from measured ones on average, but the eight deeper than 0.1 eV were 0.3 off and the worst 1.2."}}, "run_times": {"this_property": ["Our DFT code, r²SCAN single point (14 atoms, 81 k-points): 7 s on 4 vCPUs (AMD EPYC).", "Our DFT code, HSE06 single point (14 atoms, 24 k-points): 10 s on 16 vCPUs (AMD EPYC).", "Our DFT code, r²SCAN single point with band energies (14 atoms, 96 k-points, bands at 4 k-points): 7 s on 4 vCPUs (AMD EPYC).", "Our DFT code, r²SCAN DFPT Γ-point phonons, permittivity and Born charges with their ground state (14 atoms, 81 k-points, further k-points of its own for the field's response): 35 s on 16 vCPUs (AMD EPYC).", "pydefect, finite-size charge corrections, 15 runs: 2 to 3 s each on 4 vCPUs (AMD EPYC), summing to 41 s.", "Its runs, timed or not, include those on the perfect crystal, and the semilocal search for the defect's structures."]}}